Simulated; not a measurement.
{"material": "amorphous Hf₅₉Al₃₄Ti₇ oxide", "family": "amorphous high-κ oxides", "design": {"base": "Hf", "second": "Al", "second_percent": 34, "third": "Ti", "third_percent": 7, "fourth": null, "fourth_percent": 0, "nitrogen": 0}, "nominal_atomic_percent": {"Al": 12.01, "Hf": 20.85, "O": 64.66, "Ti": 2.47}, "method": "One cell of this glass, which learned potentials quenched from the melt and DFT then relaxed. One cell's values scatter about the glass's. Springs kept the hot anions from pairing. So fast a quench leaves more disorder than a real glass has, and the composition may really crystallise or unmix. VASP then calculated the cells in r²SCAN+rVV10 at one k-point, without spin. A cell counts as relaxed if no force is over 0.15 eV/Å. A learned potential proposes how the ions follow a strain or a field, and directions in which it slides are pinned. That can leave one cell's modulus a fifth too high. The moduli are Voigt's averages, an upper bound. Neighbours are counted within 1.32 times the cation's usual distance to its three nearest anions, and their means are over the cations. The mean bond length averages each kind of bond's median. The formation energy is from the elements' crystals and molecules, whose runs had their own cutoff and k-meshes, with no correction. The electrons' responses are plain r²SCAN's. The spectrum is of independent electrons on a finer mesh, with the empty bands raised by HSE06's shift. Tauc's line is fitted where α is 30,000 to 200,000 per cm, and no gap is given where it ends well below the cells' lowest transitions. The index is at 633 nm, from ε∞ in a finite field, with that spectrum's dispersion.", "check_against_measurements": {"summary": "Against measurements on dense films and bulk glasses of oxides and oxynitrides, this method's mean error, and its root-mean-square error in a change, were: density 1% low and 5% (45 cases); Young's modulus 18% low and 21% (29 cases); index 1% high and 3% (34 cases); dielectric constant κ 3% low and 37% (76 cases); Tauc gap 13% low and 23% (31 cases, and 1 with no value). Over amorphous materials of all sorts, they were 1% high and 2% for 50 bond lengths, and 1% high and 13% for 53 coordination numbers. No formation energy or thermal conductivity was compared.", "properties": {"density": {"bar": "met", "least_change_taken_as_resolved": "12%"}, "Young's modulus": {"bar": "missed, with an error in a change of 21% (23% among films), against a bar of 11% and 64% for predicting no change", "least_change_taken_as_resolved": "26%"}, "refractive index": {"bar": "missed, with an error in a change of 4.1% among films, against a bar of 3.5% and 19% for predicting no change", "least_change_taken_as_resolved": "7%"}, "dielectric constant κ": {"bar": "missed, with an error in a change of 37% (45% among films), against a bar of 15% and 90% for predicting no change", "least_change_taken_as_resolved": "57%"}, "Tauc gap": {"bar": "missed, with an error in a change of 23%, against a bar of 9% and 39% for predicting no change", "least_change_taken_as_resolved": "26%"}, "mean bond length": {"bar": "missed, with an error in a change of 2.7% among films, against a bar of 2% and 22% for predicting no change", "least_change_taken_as_resolved": "4%"}, "mean coordination number": {"bar": "missed, with an error in a change of 13% (15% among films), against a bar of 10% and 69% for predicting no change", "least_change_taken_as_resolved": "17%"}}}, "atoms_in_the_cell": {"Al": 12, "Hf": 20, "O": 64, "Ti": 3}, "density_g_per_cm3": 7.269, "youngs_modulus_gpa": 128.281, "mean_coordination": 5.629, "mean_bond_length_angstrom": 2.011, "formation_energy_ev_per_atom": -3.531, "static_dielectric_constant": 18.542, "refractive_index": 2.003, "bulk_modulus_gpa": 105.656, "shear_modulus_gpa": 49.429, "electronic_dielectric_constant": 3.901, "hse06_gap_between_levels_at_gamma_ev": 4.57, "failures": [], "structure_from_the_learned_potential": {"cubic_cell_side_angstrom": 10.522, "positions_angstrom": {"Al": [[5.825, 6.864, 1.957], [4.564, 0.804, 4.422], [9.409, 9.275, 3.091], [0.377, 7.315, 1.28], [10.491, 1.399, 9.925], [6.212, 5.411, 4.237], [8.963, 9.328, 10.381], [2.929, 8.746, 1.815], [7.953, 0.983, 1.456], [3.316, 4.929, 5.6], [3.572, 0.398, 7.065], [6.623, 9.553, 3.293]], "Hf": [[1.28, 0.441, 4.554], [2.601, 1.38, 1.61], [6.472, 1.605, 7.508], [6.595, 4.988, 7.142], [8.121, 6.571, 9.656], [3.016, 5.371, 2.007], [8.363, 3.329, 9.96], [1.678, 9.375, 9.419], [8.33, 7.655, 5.826], [4.276, 8.06, 5.114], [5.563, 2.764, 1.783], [0.507, 6.464, 7.341], [8.517, 4.543, 2.521], [0.675, 3.667, 4.143], [4.692, 6.421, 9.719], [3.931, 3.243, 9.02], [0.994, 3.275, 7.351], [5.594, 9.704, 0.104], [7.684, 2.106, 4.733], [6.13, 8.758, 7.754]], "O": [[2.42, 0.205, 8.291], [4.352, 1.761, 2.965], [4.968, 9.638, 3.951], [7.115, 3.26, 6.402], [10.15, 1.864, 8.228], [1.165, 5.808, 0.951], [4.197, 2.358, 0.327], [1.274, 0.668, 0.279], [5.909, 1.188, 5.459], [7.564, 5.804, 5.495], [4.394, 9.378, 6.749], [2.601, 4.593, 3.965], [2.157, 3.542, 1.405], [3.165, 0.885, 5.436], [0.531, 4.921, 8.657], [7.304, 0.731, 3.199], [1.982, 2.872, 9.185], [6.594, 2.738, 9.142], [4.886, 4.639, 1.907], [8.098, 4.778, 8.578], [0.019, 7.955, 2.898], [2.518, 7.281, 2.956], [2.156, 8.956, 4.947], [1.6, 8.432, 0.698], [9.188, 6.987, 7.798], [2.715, 6.644, 5.683], [8.005, 8.696, 4.043], [6.511, 6.81, 8.243], [5.003, 4.841, 8.405], [7.237, 6.035, 2.81], [3.222, 5.044, 10.148], [7.681, 2.865, 1.401], [6.086, 0.025, 8.711], [0.509, 4.764, 6.006], [6.358, 6.336, 0.263], [10.334, 3.086, 0.088], [1.436, 2.002, 3.193], [10.011, 0.108, 3.888], [5.076, 5.04, 5.616], [6.26, 0.828, 0.93], [2.374, 10.208, 2.803], [8.805, 9.88, 1.541], [4.642, 8.355, 9.236], [6.232, 8.66, 1.807], [4.467, 1.826, 7.662], [7.432, 8.695, 9.764], [5.081, 6.779, 3.675], [8.752, 1.135, 10.357], [4.106, 7.135, 1.15], [10.34, 7.379, 5.516], [6.682, 3.67, 3.669], [10.283, 5.169, 3.123], [8.647, 5.068, 0.528], [8.083, 9.235, 7.093], [10.189, 9.898, 9.18], [2.882, 3.932, 6.991], [9.568, 7.649, 0.179], [0.307, 10.19, 6.375], [1.632, 7.732, 8.333], [6.142, 7.9, 5.884], [8.311, 1.142, 6.445], [9.23, 2.981, 3.8], [3.721, 9.988, 0.717], [0.781, 2.221, 5.647]], "Ti": [[1.348, 7.514, 4.405], [1.281, 4.26, 10.407], [9.548, 0.109, 7.355]]}}, "structure_relaxed_by_dft": {"cubic_cell_side_angstrom": 10.496, "positions_angstrom": {"Al": [[5.82, 6.762, 1.901], [4.552, 0.781, 4.353], [9.388, 9.241, 3.113], [0.363, 7.307, 1.287], [0.075, 1.391, 9.924], [6.2, 5.33, 4.232], [8.998, 9.362, 10.343], [2.877, 8.847, 1.893], [7.953, 0.942, 1.437], [3.288, 4.94, 5.658], [3.564, 0.416, 6.999], [6.608, 9.489, 3.244]], "Hf": [[1.248, 0.518, 4.575], [2.601, 1.515, 1.652], [6.465, 1.557, 7.47], [6.596, 4.919, 7.141], [8.119, 6.558, 9.615], [3.102, 5.424, 2.138], [8.501, 3.271, 9.84], [1.922, 9.404, 9.507], [8.273, 7.603, 5.817], [4.199, 8.01, 4.988], [5.601, 2.724, 1.68], [0.525, 6.518, 7.39], [8.504, 4.502, 2.456], [0.617, 3.732, 4.191], [4.654, 6.335, 9.669], [3.796, 3.204, 8.944], [0.877, 3.322, 7.389], [5.616, 9.612, 0.061], [7.667, 2.049, 4.695], [6.021, 8.695, 7.65]], "O": [[2.406, 0.275, 8.228], [4.377, 1.766, 2.906], [4.925, 9.584, 3.857], [7.049, 3.203, 6.318], [9.936, 2.037, 8.337], [1.288, 5.858, 1.066], [4.166, 2.325, 0.269], [1.383, 0.67, 0.305], [5.916, 1.076, 5.41], [7.546, 5.749, 5.471], [4.31, 9.333, 6.642], [2.566, 4.651, 4.026], [2.25, 3.618, 1.448], [3.161, 0.935, 5.379], [0.466, 4.972, 8.728], [7.25, 0.707, 3.146], [1.839, 2.827, 9.182], [6.756, 2.615, 9.099], [4.904, 4.6, 1.751], [8.116, 4.759, 8.515], [0.047, 7.933, 2.928], [2.682, 7.449, 3.09], [2.047, 8.994, 4.998], [1.553, 8.472, 0.8], [9.16, 7.019, 7.782], [2.681, 6.657, 5.749], [7.981, 8.662, 4.044], [6.481, 6.776, 8.161], [5.076, 4.697, 8.458], [7.228, 5.984, 2.789], [3.107, 5.004, 9.931], [7.714, 2.816, 1.333], [5.979, 10.467, 8.637], [0.459, 4.82, 6.044], [6.364, 6.312, 0.208], [10.389, 3.039, 0.254], [1.41, 2.1, 3.226], [9.963, 0.135, 3.883], [5.046, 5.004, 5.632], [6.261, 0.773, 0.866], [2.4, 10.308, 2.844], [8.752, 9.78, 1.57], [4.575, 8.278, 9.162], [6.192, 8.564, 1.79], [4.473, 1.849, 7.583], [7.442, 8.695, 9.725], [4.992, 6.582, 3.591], [8.833, 1.015, 10.378], [4.094, 7.011, 1.094], [10.297, 7.408, 5.545], [6.645, 3.612, 3.604], [10.24, 5.193, 3.102], [8.698, 5.039, 0.475], [7.987, 9.213, 7.042], [10.3, 9.916, 9.177], [2.803, 3.958, 7.045], [9.553, 7.631, 0.166], [0.266, 10.241, 6.397], [1.638, 7.754, 8.426], [6.07, 7.837, 5.77], [8.326, 1.141, 6.429], [9.202, 2.991, 3.796], [3.685, 9.876, 0.625], [0.736, 2.262, 5.69]], "Ti": [[1.305, 7.534, 4.44], [1.286, 4.32, 10.459], [9.469, 0.069, 7.397]]}}, "run_times": ["melt and quench on the learned potential PET-MAD-S 1.6 (with VASP's single points, to correct its pressure), 6 runs (99 to 102 atoms): 5,761 to 7,448 s each on 4 vCPUs (AMD EPYC).", "r²SCAN+rVV10 relaxation in VASP, 6 runs (99 to 102 atoms): 342 to 1,241 s each on 16 vCPUs (AMD EPYC).", "r²SCAN response to a field in VASP, 4 runs (99 to 102 atoms): 901 to 1,968 s each on 16 vCPUs (AMD EPYC).", "r²SCAN+rVV10 force constants in VASP, 4 runs (99 to 102 atoms): 643 to 770 s each on 16 vCPUs (AMD EPYC, Intel Xeon).", "r²SCAN+rVV10 elastic constants in VASP, 6 runs (99 to 102 atoms): 776 to 1,648 s each on 16 vCPUs (AMD EPYC, Intel Xeon).", "HSE06 levels in VASP, 4 runs (99 to 102 atoms): 132 to 260 s each on 16 vCPUs (AMD EPYC, Intel Xeon).", "r²SCAN optical spectrum in VASP, 4 runs (99 to 102 atoms): 595 to 1,193 s each on 16 vCPUs (AMD EPYC, Intel Xeon)."]}